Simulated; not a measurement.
{"formula": "Mg4TiAu5", "space_group": "Pmmm", "property": "orbital make-up of the electronic states", "method": {"name": "r²SCAN, with Löwdin's projections of the states", "program": "our DFT code", "known_error": "In our tests on 61 crystals, our DFT code and VASP agreed within 0.05 eV on a centre and 1 point on a share nine times in ten, but another choice of orbitals often changes a share by 10 to 60% of itself, and typically moves a centre by 0.1 eV, or by 0.3 for an early metal's d and 0.7 for a metal's p."}, "notes": ["Our DFT code projects the states on free atoms' orbitals, made orthogonal by Löwdin's method, and our own script averages over energy, so counts and shares are approximate.", "A shell's centre is the mean energy of the middle 80% of its filled states, over all its element's atoms, and its marks are the means around their 10% and 90% points. Its count includes its share of the bonds, so a formally empty shell has one too.", "Energies are from the Fermi level, and states are counted down to −12 eV, or −17 for Ti 3d. A shell may have gaps between its marks, so its centre is a mean and needn't be a level. Weight in a distant band can pull a mark far out, and the centre too.", "Densities of states are of both spins, and are converged to about 5%, except beside narrow peaks and in dips. Those at the Fermi level are averaged over about 0.1 eV, so beside a steep edge they take in its tail.", "These states are calculated without spin–orbit coupling, which would split Au 5d.", "The remaining notes are on the crystal's structure and ground state.", "r²SCAN can give a metal moments that are too large, or that the real one lacks, and can choose the wrong order."], "caution": "Some of these results are doubtful; see the notes after them.", "values": {"filled_shells": {"Ti 3d": {"electrons_per_atom": 2.9, "centre_eV": -1.8, "lower_mark_eV": -5.7, "upper_mark_eV": -0.2}, "Au 5d": {"electrons_per_atom": 9.8, "centre_eV": -5.11, "lower_mark_eV": -6.2, "upper_mark_eV": -3.9}}, "states_at_the_fermi_level_per_eV_per_atom": 0.37, "mean_states_per_eV_per_atom_in_ranges_from_the_fermi_level": {"−1.5 to 0 eV": 0.39, "−0.3 to 0 eV": 0.38, "0 to 0.3 eV": 0.37, "0 to 1.5 eV": 0.45}, "shares_at_the_fermi_level_percent": {"Ti 3d": 34, "Au 5d": 8, "the rest": 58}, "states_at_the_fermi_level_per_eV_per_atom_of_its_element": {"Ti 3d": 1.25, "Au 5d": 0.061}}, "structure": {"cell": {"a": 3.198, "b": 6.441, "c": 16.885}, "sites": [["Mg", "4u", 0, 0.24, 0.2005], ["Mg", "4u", 0, 0.2529, 0.4007], ["Ti", "2m", 0, 0.2753, 0], ["Au", "1d", 0.5, 0, 0.5], ["Au", "1h", 0.5, 0.5, 0.5], ["Au", "2s", 0.5, 0, 0.0904], ["Au", "2s", 0.5, 0, 0.3047], ["Au", "2t", 0.5, 0.5, 0.1071], ["Au", "2t", 0.5, 0.5, 0.298]], "relaxed_in": "r²SCAN", "starting_structure": "a calculated one from the Alexandria database"}, "ground_state": {"method": "r²SCAN", "program": "our DFT code", "energy_above_hull_meV_per_atom": 13, "magnetic_order": "antiferromagnetic", "kind_of_order_is_decided_in_this_method": false}, "notes_on_the_results": {"notes": ["Within 1.5 eV of the Fermi level the density of states, per eV and atom and averaged over about 0.1 eV, is highest (0.60) at +1.10 eV. Within 1.5 eV of the Fermi level it is lowest (0.27) at the lower end of that range.", "The rest of the states lies in shells that aren't named, such as most elements' outer s, or in no orbital, as between the atoms. At the Fermi level it is so large that the named shells are a poor description. Most metals' empty p shells aren't projected on, so their neighbours' counts and shares take in part of that weight.", "The remaining notes are on the crystal's structure and ground state.", "The crystal's relaxation began in space group P4/mmm with 10 atoms in the primitive cell, and didn't keep that symmetry.", "The magnetic order is undecided, since the lowest states are too close to rank with confidence.", "Against the structure on which the magnetic orders were first compared, the lowest one's relaxation shifts atoms by up to 0.16 Å."]}, "run_times": {"this_property": ["Our DFT code, r²SCAN single point with density of states (40 atoms, 99 k-points, 420-point k-mesh for the density of states, spin-polarised): 9.1 min on 16 vCPUs (Intel Xeon)."]}}